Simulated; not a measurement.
{"formula": "Cs2Sn(PO4)2", "space_group": "P-3", "property": "electric field gradients and quadrupole couplings", "method": {"name": "r²SCAN", "program": "dft", "known_error": "In our tests on 74 crystals, 83 quadrupole couplings of various elements lay typically 10% from the measured ones, and within 25% four times in five, though small ones can be far off."}, "notes": ["The gradients are for atoms at rest. Vzz is the tensor's principal value of largest size. A coupling is the size of eQVzz/h, for the isotope's tabulated quadrupole moment Q (Stone, IAEA, INDC(NDS)-0833, 2021). A site's number counts its element's sites in the structure's order.", "Spin–orbit coupling is left out, which can move the gradients at and beside Sn. In our tests it moved some heavy elements' by next to nothing, and Bi's in Bi₂Se₃ by over half.", "The remaining notes are on the crystal's structure and ground state.", "The gap in r²SCAN is typically 20 to 30% too narrow, by our tests."], "structure": {"cell": {"a": 5.146, "c": 9.907}, "sites": [["Cs", "2d", "1/3", "2/3", 0.3585], ["Sn", "1a", 0, 0, 0], ["P", "2d", "1/3", "2/3", 0.8302], ["O", "2d", "1/3", "2/3", 0.6768], ["O", "6g", 0.0825, 0.3569, 0.8803]], "relaxed_in": "r²SCAN", "starting_structure": "a guess, made by putting other elements into another crystal's structure, and relaxing or resizing it with learned potentials"}, "values": {"sites": {"Cs": {"Vzz_1e21_V_per_m2": 0.43, "asymmetry": 0.0, "isotope": "133Cs", "quadrupole_coupling_size_MHz": 0.035, "highest_NQR_line_MHz": 0.008}, "Sn": {"Vzz_1e21_V_per_m2": 1.69, "asymmetry": 0.0}, "P": {"Vzz_1e21_V_per_m2": -2.57, "asymmetry": 0.0}, "O1": {"Vzz_1e21_V_per_m2": 8.35, "asymmetry": 0.0, "Vzz_axis": "along c (towards a neighbouring P)", "isotope": "17O", "quadrupole_coupling_size_MHz": 5.17, "highest_NQR_line_MHz": 1.55}, "O2": {"Vzz_1e21_V_per_m2": 11.7, "asymmetry": 0.31, "Vzz_axis": "at 13° to its shortest bond (to P)", "isotope": "17O", "quadrupole_coupling_size_MHz": 7.25, "highest_NQR_line_MHz": 2.13}}}, "ground_state": {"method": "r²SCAN", "program": "dft", "energy_above_hull_meV_per_atom": 0, "magnetic_order": "none"}, "notes_on_the_results": {"notes": ["By Löwdin's projections, O1's p orbital along the axis of Vzz holds 1.55 electrons, and the two across it 1.75 each on average; O2's p orbital along the axis of Vzz holds 1.51 electrons, and the two across it 1.80 each on average. These counts move charge from anions to cations, so they compare only between sites with like neighbours, and to about 0.03 electron. In our tests such counts followed large changes of a gradient, but not always those of about 10%."]}, "run_times": {"this_property": ["r²SCAN single point with electric field gradients (13 atoms, 196 k-points): 19 s on 4 vCPUs (Intel Xeon).", "r²SCAN single point (13 atoms, 196 k-points): 24 s on 4 vCPUs (Intel Xeon).", "Together these used 2.9 vCPU-minutes."]}}